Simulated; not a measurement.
{"step": "N2H4* → 2 NH2*", "covered_by": "acac*, 3 in the cell, or 1.6 a nm²", "abbreviations": {"acac": "acetylacetonate, C5H7O2"}, "face": "Ir(211)", "about": "Part of a network of reactions for the thermal atomic layer deposition of Ir on itself. The slab was cut from the crystal at rev-vdW-DF2's lattice (a = 3.859 Å), and is 8.5 Å thick, with its lowest 50% of atoms held. It has (111) terraces three atoms wide, between (100) steps. In rev-vdW-DF2's tests of this slab with Cl, CO and an adatom, a finer k-mesh than the energies' moved an energy of adsorption by up to 0.008 eV (0.4%), a wider cell (where the site was the same) by 0.009 eV (0.5%), and more held layers by 0.02 eV (1.2%), where the percentages are of those energies' mean size.", "method": "Plane-wave PAW DFT in our DFT code. rev-vdW-DF2 made the structures and vibrations, from starts that learned potentials proposed, and r²SCAN+rVV10, optB88-vdW and RPBE are single points on those structures. optB88-vdW is close kin to rev-vdW-DF2, so their agreement shows little. RPBE has no dispersion, so it binds large fragments too weakly, to the slab and to each other. A star marks what is adsorbed. Energies are electronic, with no zero-point energy unless they say so. PET-MAD ran with D3 dispersion. The slab is Ir120, with its lowest 60 atoms held, in a cell of 1.82 nm² by 27.5 Å, with a dipole correction. Its k-mesh is 2×2 shifted for structures and 2×2 shifted for energies, which are extrapolated from a Gaussian smearing of 0.2 eV. Each energy had a search for lower electronic states. rev-vdW-DF2's also tested for a magnet, and the other methods have spin only where it found one. In a bond or a structure the slab's atoms are marked (s) and the layer's (l), and z is from the slab's highest atom under the layer alone. Atoms count as bonded within 1.22 times the sum of their covalent radii plus 0.1 Å, and hollows of different stacking aren't told apart. Wavenumbers are with the slab held still, so by the reduced mass the stretch of a bond to one of its atoms is too low, by up to about half where that atom is much the lighter. The layer is held still too, so the stretch of a heavy atom's bond to one of its light atoms can be several times too low. The layer's copies are spectators, and whatever the equation names is added to them. Every structure has that same count, which stay whole on the slab but are arranged anew, and its energy is taken against the layer alone, as its own search arranged it, which needn't be the lowest way. What is added can squeeze the spectators into the rest of a small cell, which can cost more than on a wide face at this coverage. Only a metal atom that is added, bare or in a complex, may bond to spectators, and not if one of its ligands is their like. Any other bond to one counts as another species, and so as another step. Whether such a layer would form, or last at a process's temperature, isn't tested here. Each reactant and product is at its lowest found, in a cell of its own with the whole layer.", "the_layer_alone_in_rev-vdW-DF2": {"copies_by_their_bonds": {"C to 1 Ir (×2); O to 1 Ir (×2)": 2, "C to 1 Ir (×3); O to 1 Ir (×2)": 1}}, "search": "The learned potential PET-MAD began 18 scans and 40 guesses with the bonds half made, tried tops in 112 further arrangements of the spectators, and refined the lowest. DFT tried 3 of its lowest paths, and a lower one may exist. Moves between sites, of the spectators too, are taken to be faster than the step.", "known_errors": ["Against 15 barriers of small molecules on Ru, Rh, Ir and NiAl, derived from measurements (three are those of functionals that match molecular beams, one of them RPBE), the mean absolute error was 0.41 eV (46% of the mean size) in rev-vdW-DF2, 0.50 (55%) in r²SCAN+rVV10, 0.35 (39%) in optB88-vdW and 0.16 (18%) in RPBE. On average rev-vdW-DF2 put the 7 from the gas 0.56 eV (77%) too low, the 5 splittings on the surface 0.29 eV (31%) too low and the 3 recombinations 0.28 eV (22%) too high. In rev-vdW-DF2, 29 differences between them of over 0.2 eV (0.87 on average) were 58% off, and 86% had the right sign. So rev-vdW-DF2 missed our pass mark (0.2 eV and 25%, with differences under 50% off and 85% right in sign). RPBE met it. Trends between faces are barely tested. No measured case had a halogen, a precursor or a large ligand, or was on Mo or a silicide.", "That check is of clean faces. Among spectators only two values were checked, water's binding among O on Ru and CO's barrier to burning among O on Rh (with 0.44 of a layer, against the measured 0.5), and the mean absolute error was 0.18 eV (20% of the mean size) in rev-vdW-DF2, 0.33 (37%) in r²SCAN+rVV10, 0.18 (21%) in optB88-vdW and 0.27 (30%) in RPBE. These are too few for a pass.", "A lower arrangement may exist. A fragment that is no step's reactant has seldom had such a start.", "Of 161 random states and tops on covered faces, a search twice as long from another seed found one lower by over 0.1 eV for 29 (18%), by 1.12 eV at most, and only a higher one for 25. It found one for 1 of the 2 that had none.", "In 14 random cases with no spin in the narrower cells, VASP's r²SCAN+rVV10 gave the saddles' heights over their two ends within 0.008 eV of this program's on average (1.0% of their mean size), and 0.04 eV at worst."], "outcome": "The top is a saddle that was converged on DFT's forces, with a negative curvature along its mode. DFT relaxations from its two sides gave the structures before and after it. Those could stop at 0.05 eV/Å, so either may be a shelf and no true minimum.", "top_above_the_reactants_eV": {"covered": {"rev-vdW-DF2": 0.32, "r²SCAN+rVV10": 0.42, "optB88-vdW": 0.28, "RPBE": 0.27, "range": "0.15 eV, 47% of their mean size (0.14 eV without RPBE)"}, "clean": {"rev-vdW-DF2": 0.19, "r²SCAN+rVV10": 0.28, "optB88-vdW": 0.16, "RPBE": 0.14}}, "top_above_the_free_molecule_eV": {"covered": {"rev-vdW-DF2": -1.81, "r²SCAN+rVV10": -1.88, "optB88-vdW": -1.86, "RPBE": -1.22, "range": "0.66 eV, 39% of their mean size (0.07 eV without RPBE)", "signs": "agree"}, "clean": {"rev-vdW-DF2": -1.89, "r²SCAN+rVV10": -2.06, "optB88-vdW": -1.86, "RPBE": -1.09}}, "top_above_the_products_eV": {"covered": {"rev-vdW-DF2": 2.39, "r²SCAN+rVV10": 2.71, "optB88-vdW": 2.31, "RPBE": 2.12, "range": "0.59 eV, 25% of their mean size (0.40 eV without RPBE)"}, "clean": {"rev-vdW-DF2": 2.61, "r²SCAN+rVV10": 2.84, "optB88-vdW": 2.6, "RPBE": 2.59}}, "reaction_energy_eV": {"covered": {"rev-vdW-DF2": -2.06, "r²SCAN+rVV10": -2.29, "optB88-vdW": -2.03, "RPBE": -1.86, "range": "0.43 eV, 21% of their mean size (0.26 eV without RPBE)", "signs": "agree"}, "clean": {"rev-vdW-DF2": -2.42, "r²SCAN+rVV10": -2.56, "optB88-vdW": -2.44, "RPBE": -2.45}}, "rise_of_the_top_from_the_clean_face_eV": {"rev-vdW-DF2": 0.07, "r²SCAN+rVV10": 0.18, "optB88-vdW": 0.0, "RPBE": -0.12, "range": "0.30 eV, of values near zero (0.18 eV without RPBE)", "signs": "differ, but only by RPBE's"}, "rates": {"about": "By transition-state theory, at kT/h over the highest in free energy of the top and the two sides, with no tunnelling, diffusion or count of equivalent paths. Where two fragments meet, a constant is per site, and is to be multiplied by both coverages. The adsorbate's atoms vibrate harmonically on a rigid slab, with imaginary modes and those under 50 cm⁻¹ raised to that, which understates the entropy of what is loosely bound. They leave out the layer's own vibrations and the entropy of its arrangements.", "°C": [200, 300, 400], "forward": {"rev-vdW-DF2_zero_point_change_to_the_top_eV": -0.11, "rev-vdW-DF2_prefactor_over_the_top_at_300_°C_per_s": "1.2e+13", "log10_rate_constant_per_s": {"rev-vdW-DF2": [10.7, 11.2, 11.5], "r²SCAN+rVV10": [9.7, 10.3, 10.8], "optB88-vdW": [11.2, 11.6, 11.9], "RPBE": [11.3, 11.7, 12.0], "range": [1.6, 1.4, 1.2], "range_without_RPBE": [1.5, 1.3, 1.1]}}, "backward": {"rev-vdW-DF2_zero_point_change_to_the_top_eV": -0.03, "rev-vdW-DF2_prefactor_over_the_top_at_300_°C_per_s": "4.4e+12", "log10_rate_constant_per_s": {"rev-vdW-DF2": [-12.5, -8.1, -5.0], "r²SCAN+rVV10": [-15.9, -10.9, -7.4], "optB88-vdW": [-11.7, -7.4, -4.4], "RPBE": [-9.7, -5.8, -3.0], "range": [6.2, 5.1, 4.4], "range_without_RPBE": [4.2, 3.5, 3.0]}}, "from_the_gas": {"about": "Of an ideal gas that is trapped at every collision, and then either leaves or takes this step, on 15 sites a nm². It assumes a free way to where the path begins, which may be a ready hole in the layer, so the real chance may be orders of magnitude lower.", "collisions_per_site_and_s_at_10_Pa": [14000.0, 13000.0, 12000.0], "log10_chance_per_collision_if_the_way_in_is_free": {"rev-vdW-DF2": [0.0, 0.0, 0.0], "r²SCAN+rVV10": [0.0, 0.0, 0.0], "optB88-vdW": [0.0, 0.0, 0.0], "RPBE": [0.0, 0.0, 0.0], "range": [0.0, 0.0, 0.0], "range_without_RPBE": [0.0, 0.0, 0.0]}}}, "in_rev-vdW-DF2": {"apart": {"N2H4*": "N to 1 Ir (×2)", "NH2*": "N to 2 Ir"}, "along_the_path": {"before": {"eV_against_the_top_on_the_structures_mesh": -0.32, "parting_N1–N4_Å": 1.48, "bonded": "N to 1 Ir (×2)"}, "top": {"eV_against_the_top_on_the_structures_mesh": 0.0, "parting_N1–N4_Å": 1.88, "bonded": "N to 1 Ir (×2)"}, "after": {"eV_against_the_top_on_the_structures_mesh": -1.02, "parting_N1–N4_Å": 3.01, "bonded": "N to 1 Ir (×2)"}}, "at_the_top": {"bonds_to_the_slab_Å": {"N1–Ir(s)": [2.0], "N4–Ir(s)": [2.01]}, "own_bonds_Å": {"N1–H2": 1.03, "N1–H3": 1.04, "N4–H5": 1.03, "N4–H6": 1.03}, "bader_charge_e": 0.07, "bader_charges_e": {"N1": -0.79, "H2": 0.38, "H3": 0.46, "N4": -0.77, "H5": 0.38, "H6": 0.41}, "work_function_eV": {"the_layer_alone": 4.23, "with_it": 3.83}, "wavenumbers_cm-1": "372i 98 158 224 473 485 585 658 813 836 908 1034 1455 1493 3080 3302 3384 3417", "to_the_nearest_spectators_Å": ["H3–O(l) 1.94", "N1–O(l) 3.60", "H6–H(l) 4.20"], "structure_Å": "N1 0.00 0.00 1.77; H2 -0.50 -0.31 2.61; H3 1.03 0.02 1.94; N4 -0.33 1.85 1.74; H5 -0.82 2.06 2.61; H6 0.64 2.20 1.78; Ir(s) -0.71 -0.58 -0.01; Ir(s) -1.27 2.11 -0.01; O(l) 2.81 0.69 2.33; O(l) -0.25 -3.58 2.05; H(l) 3.45 5.28 2.29"}}, "notes": ["Some of the clean face's values are from a cell of another width."], "doubts": ["The barrier to getting through the layer from the gas has no estimate here, and may be what limits this step."], "run_times": ["a search for a fragment's layers with the learned potential PET-MAD (260 atoms): 10,130 s on 16 vCPUs (AMD EPYC).", "anneals by molecular dynamics, and relaxations with a learned potential, and not DFT (162 atoms): 131 s on one shared H100.", "relaxations with a learned potential, and not DFT (162 atoms): 2 s on one shared H100.", "rev-vdW-DF2 relaxation of a slab in our DFT code, 5 runs (162 atoms): 535 to 1,694 s each on 16 vCPUs (AMD EPYC).", "rev-vdW-DF2 single point on a slab in our DFT code, with a search for lower electronic states, 4 runs (162 to 168 atoms): 196 to 1,807 s each on 16 vCPUs (AMD EPYC, Intel Xeon).", "a search for a fragment's poses with the learned potential PET-MAD (126 atoms): 364 s on 16 vCPUs (AMD EPYC).", "a search for a step's saddles with the learned potential PET-MAD, 2 runs (126 to 168 atoms): 2,446 to 4,443 s each on 16 vCPUs (Intel Xeon).", "a search for a fragment's poses among spectators with the learned potential PET-MAD (168 atoms): 890 s on 16 vCPUs (AMD EPYC).", "rev-vdW-DF2 search for a saddle and its ends in our DFT code, with the learned potential PET-MAD choosing the steps (168 atoms): 9,550 s on 16 vCPUs (Intel Xeon).", "r²SCAN+rVV10 single point on a slab in our DFT code, with a search for lower electronic states, 2 runs (162 to 168 atoms): 373 to 1,094 s each on 16 vCPUs (AMD EPYC, Intel Xeon).", "optB88-vdW single point on a slab in our DFT code, with a search for lower electronic states, 2 runs (162 to 168 atoms): 114 to 160 s each on 16 vCPUs (AMD EPYC).", "RPBE single point on a slab in our DFT code, with a search for lower electronic states, 2 runs (162 to 168 atoms): 88 to 109 s each on 16 vCPUs (AMD EPYC).", "rev-vdW-DF2 force constants of an adsorbate by finite differences in our DFT code (168 atoms): 1,574 s on 16 vCPUs (AMD EPYC)."]}